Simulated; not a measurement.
{"formula": "C2H4Cl2", "space_group": "Pnma", "property": "electric field gradients and quadrupole couplings", "method": {"name": "r²SCAN+rVV10", "program": "dft", "known_error": "In our tests on 74 crystals, 83 quadrupole couplings of various elements lay typically 10% from the measured ones, and within 25% four times in five, though small ones can be far off."}, "notes": ["The gradients are for atoms at rest. Vzz is the tensor's principal value of largest size. A coupling is the size of eQVzz/h, for the isotope's tabulated quadrupole moment Q (Stone, IAEA, INDC(NDS)-0833, 2021). A site's number counts its element's sites in the structure's order.", "Our tests had no ²H. Where water or a CH₃, NH₃ or NH₄ group turns, a measured coupling is an average, and can be far smaller.", "The remaining notes are on the crystal's structure and ground state.", "In a crystal of molecules, the gap in r²SCAN+rVV10 was typically 35 to 45% narrower than by G₀W₀ in our tests."], "structure": {"cell": {"a": 7.489, "b": 9.211, "c": 5.754}, "sites": [["C", "4c", 0.0659, 0.25, 0.0924], ["C", "4c", 0.1769, 0.25, 0.8754], ["H", "4c", 0.3189, 0.25, 0.9185], ["H", "4c", 0.4226, 0.25, 0.4393], ["H", "8d", 0.1457, 0.1535, 0.7732], ["Cl", "8d", 0.1099, 0.0915, 0.2649]], "relaxed_in": "r²SCAN+rVV10", "starting_structure": "a measured one from the Crystallography Open Database"}, "values": {"sites": {"C1": {"Vzz_1e21_V_per_m2": -4.79, "asymmetry": 0.7}, "C2": {"Vzz_1e21_V_per_m2": 1.43, "asymmetry": 0.15}, "H1": {"Vzz_1e21_V_per_m2": 2.76, "asymmetry": 0.05, "isotope": "2H", "quadrupole_coupling_size_MHz": 0.191, "highest_NQR_line_MHz": 0.145}, "H2": {"Vzz_1e21_V_per_m2": 2.66, "asymmetry": 0.01, "isotope": "2H", "quadrupole_coupling_size_MHz": 0.184, "highest_NQR_line_MHz": 0.139}, "H3": {"Vzz_1e21_V_per_m2": 2.74, "asymmetry": 0.03, "isotope": "2H", "quadrupole_coupling_size_MHz": 0.19, "highest_NQR_line_MHz": 0.144}, "Cl": {"Vzz_1e21_V_per_m2": 35.7, "asymmetry": 0.06, "Vzz_axis": "towards a neighbouring C", "isotope": "35Cl", "quadrupole_coupling_size_MHz": 70.5, "highest_NQR_line_MHz": 35.2}}}, "ground_state": {"method": "r²SCAN+rVV10", "program": "dft", "energy_above_hull_meV_per_atom": 91, "magnetic_order": "none"}, "notes_on_the_results": {"notes": ["Among the atoms of Cl, Vzz lies along 4 different directions.", "By Löwdin's projections, Cl's p orbital along the axis of Vzz holds 1.28 electrons, and the two across it 1.95 each on average. These counts move charge from anions to cations, so they compare only between sites with like neighbours, and to about 0.03 electron. In our tests such counts followed large changes of a gradient, but not always those of about 10%.", "The remaining notes are on the crystal's structure and ground state.", "Its volume ends 6% smaller than in the measured structure from which it began. The calculation leaves out thermal and zero-point expansion."]}, "run_times": {"this_property": ["r²SCAN+rVV10 single point with electric field gradients (32 atoms, 96 k-points): 12 s on 16 vCPUs (AMD EPYC).", "r²SCAN+rVV10 single point (32 atoms, 96 k-points): 11 s on 16 vCPUs (AMD EPYC).", "Together these used 6.1 vCPU-minutes."]}}